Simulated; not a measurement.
{"formula": "AgTaO(SeO3)2", "space_group": "Cmcm", "property": "electric field gradients and quadrupole couplings", "method": {"name": "r²SCAN+rVV10", "program": "dft", "known_error": "In our tests on 74 crystals, 83 quadrupole couplings of various elements lay typically 10% from the measured ones, and within 25% four times in five, though small ones can be far off."}, "notes": ["The gradients are for atoms at rest. Vzz is the tensor's principal value of largest size. A coupling is the size of eQVzz/h, for the isotope's tabulated quadrupole moment Q (Stone, IAEA, INDC(NDS)-0833, 2021). A site's number counts its element's sites in the structure's order.", "Spin–orbit coupling is left out, which can move the gradients at and beside Ta. In our tests it moved some heavy elements' by next to nothing, and Bi's in Bi₂Se₃ by over half.", "The remaining notes are on the crystal's structure and ground state.", "r²SCAN+rVV10 puts Cu's and Ag's filled d levels too high, so such a compound's gap is typically 0.8 to 1.5 eV too narrow, and can close.", "With spin–orbit coupling a gap in r²SCAN+rVV10 is usually too narrow, so it needn't be nearer the real one than the gap without."], "values": {"sites": {"Ag": {"Vzz_1e21_V_per_m2": 13.0, "asymmetry": 0.16}, "Ta": {"Vzz_1e21_V_per_m2": -30.6, "asymmetry": 0.03, "isotope": "181Ta", "quadrupole_coupling_size_MHz": 2347, "highest_NQR_line_MHz": 503}, "Se": {"Vzz_1e21_V_per_m2": -39.0, "asymmetry": 0.39}, "O1": {"Vzz_1e21_V_per_m2": -0.51, "asymmetry": 0.02, "Vzz_axis": "along c", "isotope": "17O", "quadrupole_coupling_size_MHz": 0.314, "highest_NQR_line_MHz": 0.094}, "O2": {"Vzz_1e21_V_per_m2": 13.0, "asymmetry": 0.22, "Vzz_axis": "towards a neighbouring Se", "isotope": "17O", "quadrupole_coupling_size_MHz": 8.08, "highest_NQR_line_MHz": 2.4}, "O3": {"Vzz_1e21_V_per_m2": 12.9, "asymmetry": 0.14, "Vzz_axis": "towards a neighbouring Se", "isotope": "17O", "quadrupole_coupling_size_MHz": 8.01, "highest_NQR_line_MHz": 2.39}}}, "structure": {"cell": {"a": 10.675, "b": 7.766, "c": 7.28}, "sites": [["Ag", "4a", 0, 0, 0], ["Ta", "4b", 0, 0.5, 0], ["Se", "8g", 0.2128, 0.2368, 0.25], ["O", "4c", 0, 0.5838, 0.25], ["O", "8g", 0.1469, 0.0425, 0.25], ["O", "16h", 0.1317, 0.3291, 0.0656]], "relaxed_in": "r²SCAN+rVV10", "starting_structure": "a measured one from the Crystallography Open Database"}, "ground_state": {"method": "r²SCAN+rVV10", "program": "dft", "energy_above_hull_meV_per_atom": 0, "magnetic_order": "none"}, "notes_on_the_results": {"notes": ["By Löwdin's projections, O1's p orbital along the axis of Vzz holds 1.64 electrons, and the two across it 1.65 each on average; O2's p orbital along the axis of Vzz holds 1.41 electrons, and the two across it 1.78 each on average; O3's p orbital along the axis of Vzz holds 1.42 electrons, and the two across it 1.77 each on average. These counts move charge from anions to cations, so they compare only between sites with like neighbours, and to about 0.03 electron. In our tests such counts followed large changes of a gradient, but not always those of about 10%."]}, "run_times": {"this_property": ["r²SCAN+rVV10 single point with electric field gradients (22 atoms, 128 k-points): 10 s on 16 vCPUs (AMD EPYC).", "r²SCAN+rVV10 single point (22 atoms, 128 k-points): 13 s on 16 vCPUs (AMD EPYC).", "Together these used 6.1 vCPU-minutes."]}}